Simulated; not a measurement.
{"formula": "TiTa3C4", "space_group": "Pm-3m", "property": "surface energy and work function", "of": {"face": "(1 1 0)", "termination": "half a plane of Ta2C2, with TiTaC2 at 1.57 Å beneath it as cut"}, "method": {"name": "r²SCAN on a slab", "program": "dft", "known_error": "In our r²SCAN tests, work functions were 0.2 eV too low on average and up to 0.7 (37 faces of 16 crystals), and five elements' mean surface energies within 21% of measurement; compounds' are untested."}, "notes": ["The surface stress is rough: in our test on one face of a metal, it went from 0.8 to 1.9 N/m with the mesh and the thickness.", "The cut leaves half of one plane on each side, and a face that ends in a whole plane can have very different values.", "The cut breaks 28.8 Ta–Ta (3.13 Å), 21.6 Ta–C (2.22 Å), 21.6 Ti–Ta (3.13 Å) and 7.2 Ti–C (2.22 Å) bonds per nm², for the two new faces together.", "The slab is bare and stoichiometric. A learned potential (PET-OMat) chose its cut and starting positions, from which r²SCAN relaxed it. A reconstruction may have been missed, and no other thickness was tried.", "The values leave out spin–orbit coupling."], "values": {"surface_energy_J_per_m2": 2.59, "work_function_eV": 3.69, "tensile_surface_stress_averaged_over_directions_N_per_m": 2.2, "outer_atoms_move_out_from_slab_middle_A": {"Ta": -0.25, "C": -0.06}}, "structure": {"cell": {"a": 4.433}, "sites": [["Ti", "1a", 0, 0, 0], ["Ta", "3c", 0, 0.5, 0.5], ["C", "1b", 0.5, 0.5, 0.5], ["C", "3d", 0.5, 0, 0]], "relaxed_in": "r²SCAN", "starting_structure": "a calculated one from the Alexandria database", "slab": {"atoms": 32, "thickness_A": 12.5, "surface_cell": {"a": 4.43, "b": 6.27, "gamma": 90.0}}}, "ground_state": {"method": "r²SCAN", "program": "dft", "energy_above_hull_meV_per_atom": 1, "magnetic_order": "none"}, "run_times": {"this_property": ["The learned potential PET-OMat, first guess at the structure, which DFT may not use (8 atoms): 8 s on 4 vCPUs (AMD EPYC).", "The learned potential PET-OMat, screening and relaxations of candidate slabs, 3 runs (at most 112 atoms): from 27 s (1 face) to 78 s (7 faces) on 16 vCPUs (AMD EPYC), summing to 2.5 min.", "r²SCAN relaxation in a fixed cell, 3 runs (cell with vacuum): from 11 s (24 atoms, 81 k-points, 5 steps) to 78 s (48 atoms, 36 k-points, 7 steps) on 16 vCPUs (AMD EPYC), summing to 2.2 min.", "r²SCAN single point, 3 runs (cell with vacuum): from 15 s (24 atoms, 169 k-points) to 69 s (32 atoms, 117 k-points) on 16 vCPUs, summing to 2.4 min.", "r²SCAN single point, 3 runs (8 atoms): from 17 s (2,535 k-points) to 38 s (2,457 k-points) on 4 vCPUs (AMD EPYC), summing to 86 s.", "Together these used 2.0 vCPU-hours.", "These runs were for 3 cuts of its faces together."]}}